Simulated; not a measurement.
{"formula": "La3PdAu3", "space_group": "Imm2", "property": "electric field gradients and quadrupole couplings", "method": {"name": "r²SCAN", "program": "our DFT code", "known_error": "These runs use's own PAW data, which differ from the ground state's."}, "notes": ["The gradients are for atoms at rest. Vzz is the tensor's principal value of largest size. A coupling is the size of eQVzz/h, for the isotope's tabulated quadrupole moment Q (Stone, IAEA, INDC(NDS)-0833, 2021). A site's number counts its element's sites in the structure's order.", "Spin–orbit coupling is left out, which can move the gradients at and beside Au. In our tests it moved some heavy elements' by next to nothing, and Bi's in Bi₂Se₃ by over half.", "At La1, La2, La3 and Pd, a coarser mesh of k-points may change the gradient by up to a quarter, or by 0.04 × 10²¹ V/m² where it is small."], "caution": "Some of these results are doubtful; see the notes after them.", "structure": {"cell": {"a": 4.005, "b": 4.579, "c": 20.016}, "sites": [["La", "2a", 0, 0, 0], ["La", "2a", 0, 0, 0.3606], ["La", "2b", 0, 0.5, 0.175], ["Pd", "2b", 0, 0.5, 0.609], ["Au", "2a", 0, 0, 0.526], ["Au", "2a", 0, 0, 0.8336], ["Au", "2b", 0, 0.5, 0.7424]], "relaxed_in": "r²SCAN", "starting_structure": "a calculated one from the Alexandria database"}, "values": {"sites": {"La1": {"Vzz_1e21_V_per_m2": -1.48, "asymmetry": 0.75, "isotope": "139La", "quadrupole_coupling_size_MHz": 7.39, "highest_NQR_line_MHz": 1.49}, "La2": {"Vzz_1e21_V_per_m2": -2.79, "asymmetry": 0.05, "isotope": "139La", "quadrupole_coupling_size_MHz": 13.9, "highest_NQR_line_MHz": 2.97}, "La3": {"Vzz_1e21_V_per_m2": -4.3, "asymmetry": 0.33, "isotope": "139La", "quadrupole_coupling_size_MHz": 21.4, "highest_NQR_line_MHz": 4.54}, "Pd": {"Vzz_1e21_V_per_m2": 11.7, "asymmetry": 0.26, "isotope": "105Pd", "quadrupole_coupling_size_MHz": 187, "highest_NQR_line_MHz": 55.5}, "Au1": {"Vzz_1e21_V_per_m2": 28.7, "asymmetry": 0.79, "Vzz_axis": "along a", "isotope": "197Au", "quadrupole_coupling_size_MHz": 380, "highest_NQR_line_MHz": 209}, "Au2": {"Vzz_1e21_V_per_m2": 28.6, "asymmetry": 0.96, "Vzz_axis": "along a", "isotope": "197Au", "quadrupole_coupling_size_MHz": 378, "highest_NQR_line_MHz": 216}, "Au3": {"Vzz_1e21_V_per_m2": 26.6, "asymmetry": 0.24, "Vzz_axis": "along a", "isotope": "197Au", "quadrupole_coupling_size_MHz": 352, "highest_NQR_line_MHz": 178}}}, "ground_state": {"method": "r²SCAN", "program": "our DFT code", "energy_above_hull_meV_per_atom": 12, "magnetic_order": "none"}, "notes_on_the_results": {"notes": ["By Löwdin's projections in our DFT code, Au1's d orbitals hold 9.58 electrons, and dxy + dx²−y² − (dxz + dyz)/2 − dz² is −0.01, with z along the axis of Vzz; Au2's d orbitals hold 9.59 electrons, and dxy + dx²−y² − (dxz + dyz)/2 − dz² is −0.01, with z along the axis of Vzz; Au3's d orbitals hold 9.62 electrons, and dxy + dx²−y² − (dxz + dyz)/2 − dz² is 0.00, with z along the axis of Vzz. These counts move charge from anions to cations, so they compare only between sites with like neighbours, and to about 0.03 electron. A positive imbalance makes Vzz more positive, but uneven p orbitals, which aren't counted, often outweigh it.", "The gradient at Pd is what is left of large parts that cancel. In our repeats of gradients over 0.3 × 10²¹ V/m² that passed our other checks, our DFT code's and VASP's sizes differed by over a quarter at 3 of 36 sites of Pd.", "The gradient at Au1, Au2 and Au3 is less sure than the known error says. Those of linear gold(I) were 11 to 38% too small, and those of square-planar gold(III) up to 1.9 mm/s off, most of all where the measured one is near zero.", "Where the asymmetry is near 1, Vzz's sign and axis say little."]}, "run_times": {"this_property": ["Our DFT code, r²SCAN single point with electric field gradients (7 atoms, 2,160 k-points): 72 s on 16 vCPUs (Intel Xeon).", "Our DFT code, r²SCAN single point with electric field gradients on a coarser k-mesh as a check (7 atoms, 1,024 k-points): 2.1 min on 4 vCPUs (Intel Xeon).", "Our DFT code, r²SCAN single point (7 atoms, 480 k-points): 48 s on 4 vCPUs (AMD EPYC).", "Together these used 31 vCPU-minutes."]}}